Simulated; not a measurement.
{"formula": "La2Hf2O7", "space_group": "P2_1", "property": "elastic stiffness", "method": {"name": "r²SCAN, from the stresses under small strains with the atoms relaxed, at 0 K", "program": "dft", "known_error": "In our tests of r²SCAN on semiconductors and insulators without moments, the bulk modulus was typically 6% from the measured one (167 crystals), and the shear modulus 4%, mostly too high (57)."}, "notes": ["The values leave out spin–orbit coupling.", "The remaining notes are on the crystal's structure and ground state.", "The gap in r²SCAN is typically 20 to 30% too narrow, by our tests."], "caution": "Some of these results are doubtful; see the notes after them.", "structure": {"cell": {"a": 8.038, "b": 5.726, "c": 13.765, "beta": 98.4}, "sites": [["La", "2a", 0.1425, 0, 0.069], ["La", "2a", 0.2278, 0.4459, 0.4052], ["La", "2a", 0.2815, 0.9353, 0.6204], ["La", "2a", 0.3566, 0.441, 0.9014], ["Hf", "2a", 0.0294, 0.4462, 0.6141], ["Hf", "2a", 0.0769, 0.9481, 0.8173], ["Hf", "2a", 0.4163, 0.4544, 0.1792], ["Hf", "2a", 0.4729, 0.9464, 0.3836], ["O", "2a", 0.0165, 0.1322, 0.6816], ["O", "2a", 0.0485, 0.7262, 0.5167], ["O", "2a", 0.0852, 0.2183, 0.9137], ["O", "2a", 0.1184, 0.6634, 0.7219], ["O", "2a", 0.1283, 0.7259, 0.9295], ["O", "2a", 0.1753, 0.3622, 0.1986], ["O", "2a", 0.2245, 0.0196, 0.3953], ["O", "2a", 0.2712, 0.3574, 0.5849], ["O", "2a", 0.3255, 0.0446, 0.802], ["O", "2a", 0.3774, 0.7514, 0.1067], ["O", "2a", 0.4078, 0.2444, 0.0595], ["O", "2a", 0.4293, 0.6257, 0.3206], ["O", "2a", 0.461, 0.7261, 0.5182], ["O", "2a", 0.4924, 0.6596, 0.7255]], "relaxed_in": "r²SCAN", "starting_structure": "a calculated one from the Materials Project"}, "values": {"bulk_modulus_GPa": null, "shear_modulus_GPa": null, "young_modulus_GPa": null, "poisson_ratio": null, "elastically_stable": null, "elastic_constants_GPa": null, "density_g_per_cm3": 7.91}, "measured": ["Measured on La2Hf2O7 (pyrochlore, Fd-3m): density 7.84 g/cm³."], "ground_state": {"method": "r²SCAN", "program": "dft", "energy_above_hull_meV_per_atom": 40, "magnetic_order": "none"}, "notes_on_the_results": {"notes": ["A strain of about 1% moves atoms by up to 0.23 Å, too far for the stresses to be taken as linear in it, so there are no reliable elastic constants. The crystal is very soft along that motion, or unstable. Atoms of the site O10, counting that element's sites in the structure's order, move furthest, one of them roughly along [021], under the strain ε₂ = +1%, ε₄ = −1.5% (x along a and y in the plane of a and b).", "A linear fit to the stresses all the same gives, in GPa, C₁₁ = 291, C₁₂ = 118, C₁₃ = 75.6, C₂₂ = 266, C₂₃ = 69.0, C₃₃ = 179, C₄₄ = 19.4, C₅₅ = 71.5, C₆₆ = 99.5, C₁₅ = 0.4, C₂₅ = 0.0, C₃₅ = −0.4, C₄₆ = 3.3 (atoms relaxed under strains of about 1%, x along a and y in the plane of a and b). Hill's mean of those gives a bulk modulus of 135 GPa and a shear modulus of 59.2 GPa. These numbers may be far off, and don't count as results.", "The remaining notes are on the crystal's structure and ground state.", "The crystal lies 40 meV per atom above another structure of this formula, one from the Materials Project in space group Fd-3m."]}, "run_times": {"this_property": ["r²SCAN relaxation in a fixed cell for the elastic constants, 8 runs (44 atoms, 36 k-points): from 87 s (6 steps) to 2.6 min (7 steps) on 16 vCPUs (AMD EPYC), summing to 16 min."]}}